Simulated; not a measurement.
{"formula": "ScAu2In", "space_group": "P4/mmm", "property": "plasma frequency and Fermi velocity", "method": {"name": "r²SCAN", "program": "The DFT code and BoltzTraP2 26.3.1", "known_error": "In our tests on 28 metals, its plasma frequencies missed the measured ones by 13% in the median and were mostly too high, most of all in the magnets Fe and FeSn, at 1.7 and 2.6 times the measured."}, "notes": ["BoltzTraP2 interpolated the bands from 581 irreducible k-points. The sums over the Fermi surface are at 300 K, without spin–orbit coupling. The plasma frequency is Drude's, unscreened. All electrons are taken to have one mean free path λ, which isn't calculated. Correlations that make electrons heavier are left out."], "caution": "The crystal's structure or ground state is in some doubt; see the notes after the results.", "values": {"plasma_frequency_eV": 5.53, "rms_fermi_velocity_1e5_m_per_s": 7.77, "resistivity_times_mean_free_path_1e-16_ohm_m2": 13.2, "lowest_plasma_frequency_eV": 5.17, "highest_plasma_frequency_eV": 5.7, "resistivity_times_mean_free_path_along_best_axis_1e-16_ohm_m2": 12.6, "resistivity_times_mean_free_path_along_worst_axis_1e-16_ohm_m2": 14.7}, "structure": {"cell": {"a": 3.481, "c": 6.517}, "sites": [["Sc", "1a", 0, 0, 0], ["Au", "2h", 0.5, 0.5, 0.2279], ["In", "1b", 0, 0, 0.5]], "relaxed_in": "r²SCAN", "starting_structure": "a calculated one from the Open Quantum Materials Database"}, "ground_state": {"method": "r²SCAN", "program": "dft", "energy_above_hull_meV_per_atom": 85, "magnetic_order": "none"}, "notes_on_the_results": {"notes": ["The plasma frequency is 5.70 eV in the ab plane and 5.17 along c, with a root mean square of 5.53. On their own k-mesh, these sums have 0.38 states per eV and atom at the Fermi level.", "The resistivity times λ is 12.6 × 10⁻¹⁶ Ω m² in the ab plane and 14.7 along c, with a harmonic mean of 13.2.", "The remaining notes are on the crystal's structure and ground state.", "Another structure of this formula, a measured one (COD 1510427) in space group Fm-3m, lies 67 meV per atom below the crystal."]}, "run_times": {"this_property": ["r²SCAN single point with band energies, 5 runs (4 atoms, 512 k-points): from 9 s (bands at 105 k-points) to 18 s (bands at 581 k-points) on 4 vCPUs (Intel Xeon), summing to 67 s.", "BoltzTraP2, band interpolation and Boltzmann transport, 3 runs (4 atoms, 5 bands): from 10 s (581 irreducible k-points) to 12 s (243 irreducible k-points) on 4 vCPUs (Intel Xeon), summing to 33 s.", "Together these used 6.7 vCPU-minutes."]}}